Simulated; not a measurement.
{"property": "migration barrier of a dopant or an impurity", "host": "Ag", "host_structure": "fcc", "guest": "Sn", "defect": "Sn on a site of Ag, paired with a vacancy of Ag", "definition": "The highest point of the lowest path that was found on which the guest can travel without end in at least one direction, counted from the defect's lowest form (a form is a relaxed local minimum). As for diffusion in equilibrium, the path needn't pass through that form, though a guest that starts there has to get out of it first. Only paths on which the vacancy stays within 4.2 Å of the guest's site count, so the path has any way that the vacancy needs round the guest as well as their exchange. It leaves out the energy to form the vacancy.", "method": "Plane-wave PAW DFT in our DFT code, on the host's r²SCAN lattice, with the supercell fixed and all atoms free. Forms were relaxed from many starts and joined by climbing-image elastic bands, in r²SCAN at 420 eV, in 108 sites with 2×2×2 k-points. In all it took 7 relaxations and 9 bands in r²SCAN. r²SCAN's barrier is from single points on the deciding structures, at 520 eV with 4×4×4 k-points. It has no spin polarisation. There is no zero-point, thermal, spin–orbit or added dispersion term.", "known_errors": "r²SCAN missed 10 measured activation energies of solutes in Cu and Al by 0.23 eV on average (at worst 0.56 too low). No other host was checked. The search can miss a lower form or path. A second one, with other random starts and twice the effort, moved 3 of 97 barriers by over 0.1 eV. VASP, on the same structures, came within 0.02 eV of 18 r²SCAN barriers of closed-shell defects in hosts with a gap, on average, and 0.11 at worst.", "migration_barrier_eV": {"r2SCAN": 0.66}, "r2SCAN_barrier_is_for_travel": "in all three dimensions", "highest_hop_in_which_the_guest_moves": {"top_over_the_lowest_form_eV": {"r2SCAN": 0.49}, "top_over_its_own_lower_end_in_r2SCAN_as_relaxed_eV": 0.51}, "diffusion_by_thermal_vacancies": {"about": "The activation energy is the formation energy, less the binding (positive if they attract), plus the migration barrier, all in r²SCAN.", "r2SCAN_vacancy_formation_eV": 0.86, "r2SCAN_binding_of_the_lowest_pair_eV": 0.18, "r2SCAN_activation_energy_eV": 1.34}, "directions": {"about": "These are r²SCAN's as relaxed, and those by extent count from form A. Directions and planes are in the conventional cell, and stand for their equivalents, which together may span more dimensions than one path does. All but the lowest had a lighter search, and so are upper bounds.", "r2SCAN_barriers_by_extent_of_travel_eV": {"in all three dimensions": 0.62}}, "path": {"about": "Structures and energies here are r²SCAN's as relaxed, before the final single points, and energies count from form A. A letter stands for all of a form's copies by symmetry, and a hop may be taken either way. Up to five of the lowest forms are listed, with those on the path. Other atoms than those named may lie well off their sites.", "forms": {"A": {"r2SCAN_energy_eV": 0.0, "is": "Sn on a site of Ag, with a site of Ag empty 2.9 Å from its own. Nearest to the guest are 11 Ag at 2.87 to 3.01 Å."}, "B": {"r2SCAN_energy_eV": 0.07, "is": "Sn on a site of Ag, with a site of Ag empty 4.1 Å from its own. Nearest to the guest are 12 Ag at 2.92 to 2.95 Å."}}, "hops": [{"hop": 1, "between": ["A", "B"], "largest_moves": "Ag by 2.8 Å", "r2SCAN_energies_along_it_eV": [0.0, 0.12, 0.38, 0.62, 0.6, 0.42, 0.18, 0.07], "is_the_highest": true}, {"hop": 2, "between": ["A", "A"], "largest_moves": "Sn by 2.7 Å", "r2SCAN_energies_along_it_eV": [0.0, 0.1, 0.31, 0.51, 0.49, 0.31, 0.1, 0.0]}], "a_sequence_of_hops_that_repeats": [1, 1, 2], "at_the_highest_saddle": "Nearest to the guest are 12 Ag at 2.87 to 3.13 Å."}, "r2SCAN_as_relaxed_by_sites_in_the_supercell_eV": {"108": 0.62}, "structures": {"about": "The cells are the host's r²SCAN ones. The atoms are those within 4.5 Å of the guest, in Å from it, as r²SCAN relaxed them. The saddle needn't lie beside the lowest form.", "space_group": "Fm-3m (225)", "conventional_cell_ang": [[4.104, 0.0, 0.0], [0.0, 4.104, 0.0], [0.0, 0.0, 4.104]], "supercell_ang": [[0.0, -12.311, 0.0], [-12.311, 0.0, 0.0], [0.0, 0.0, -12.311]], "lowest_form": ["Sn 0.00 0.00 0.00", "Ag -2.00 -0.06 2.06", "Ag 0.06 2.00 2.06", "Ag -2.00 -0.06 -2.06", "Ag 0.06 2.00 -2.06", "Ag 2.14 2.00 0.00", "Ag -2.00 -2.14 0.00", "Ag 0.08 -2.15 2.07", "Ag 2.15 -0.08 2.07", "Ag 2.15 -0.08 -2.07", "Ag 0.08 -2.15 -2.07", "Ag 2.13 -2.13 0.00", "Ag -4.02 -0.05 0.00", "Ag 0.05 4.02 0.00", "Ag 0.08 -0.08 4.12", "Ag 0.08 -0.08 -4.12", "Ag 4.20 -0.07 0.00", "Ag 0.07 -4.20 0.00"], "highest_saddle": ["Sn 0.00 0.00 0.00", "Ag 0.10 1.98 2.08", "Ag 0.10 1.98 -2.08", "Ag -2.01 -2.06 0.00", "Ag 2.19 1.98 0.00", "Ag -1.92 -0.12 -2.24", "Ag -1.92 -0.12 2.24", "Ag 0.13 -2.16 2.07", "Ag 0.13 -2.16 -2.07", "Ag 2.19 -0.09 -2.06", "Ag 2.19 -0.09 2.06", "Ag 2.18 -2.13 0.00", "Ag -2.97 0.99 0.00", "Ag 0.09 3.99 0.00", "Ag 0.17 -0.10 4.16", "Ag 0.17 -0.10 -4.16", "Ag 0.11 -4.19 0.00", "Ag 4.27 -0.08 0.00"]}, "warnings_in_any_run_including_those_set_aside": {"cutoff_below_recommended": "The cutoff of 420 eV is below the recommended 500 eV."}, "run_times": ["a stretch of the search, which is many r²SCAN relaxations and elastic bands, in our DFT code (107 atoms): 4,469 s on 32 vCPUs (AMD EPYC).", "r²SCAN single point, at the higher cutoff and on the finer mesh, in our DFT code, 5 runs (107 atoms): 361 to 456 s each on 16 vCPUs (AMD EPYC).", "r²SCAN relaxation and single point of a cell without the pair, in our DFT code, 3 runs (107 to 108 atoms): 570 to 624 s each on 16 vCPUs (AMD EPYC)."]}